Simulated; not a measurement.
{"formula": "Rb8As2Se", "space_group": "Immm", "property": "orbital make-up of the electronic states", "method": {"name": "r²SCAN+rVV10, with Löwdin's projections of the states", "program": "our DFT code", "known_error": "In our tests on 61 crystals, our DFT code and VASP agreed within 0.05 eV on a centre and 1 point on a share nine times in ten, but another choice of orbitals often changes a share by 10 to 60% of itself, and typically moves a centre by 0.1 eV, or by 0.3 for an early metal's d and 0.7 for a metal's p."}, "notes": ["Our DFT code projects the states on free atoms' orbitals, made orthogonal by Löwdin's method, and our own script averages over energy, so counts and shares are approximate.", "A shell's centre is the mean energy of the middle 80% of its filled states, over all its element's atoms, and its marks are the means around their 10% and 90% points. Its count includes its share of the bonds, so a formally empty shell has one too.", "Energies are from the valence-band top, and states are counted down to −17 eV. A shell may have gaps between its marks, so its centre is a mean and needn't be a level. Weight in a distant band can pull a mark far out, and the centre too.", "The shares of the highest filled and the lowest empty state are means over any states that are degenerate with them. Those within 0.3 eV can differ, since a flatter band nearby can outweigh that state.", "These states are calculated without spin–orbit coupling, which would split Rb 4p and Se 4p."], "caution": "Some of these results are doubtful; see the notes after them.", "structure": {"cell": {"a": 5.794, "b": 8.285, "c": 17.538}, "sites": [["Rb", "4g", 0, 0.2744, 0], ["Rb", "4i", 0, 0, 0.1836], ["Rb", "8l", 0, 0.2358, 0.3497], ["As", "4j", 0.5, 0, 0.3201], ["Se", "2b", 0, 0.5, 0.5]], "relaxed_in": "r²SCAN+rVV10", "starting_structure": "a calculated one from the Alexandria database"}, "values": {"filled_shells": {"Rb 4p": {"electrons_per_atom": 6.0, "centre_eV": -12.49, "lower_mark_eV": -13.2, "upper_mark_eV": -12.0}, "As 4s": {"electrons_per_atom": 1.8, "centre_eV": -8.41, "lower_mark_eV": -8.5, "upper_mark_eV": -8.4}, "As 4p": {"electrons_per_atom": 4.8, "centre_eV": -0.37, "lower_mark_eV": -0.7, "upper_mark_eV": -0.1}, "Se 4p": {"electrons_per_atom": 5.4, "centre_eV": -2.15, "lower_mark_eV": -2.3, "upper_mark_eV": -2.0}}, "shares_within_0.3_eV_of_the_valence_band_top_percent": {"As 4p": 88, "the rest": 12}, "shares_within_0.3_eV_of_the_conduction_band_bottom_percent": {"As 4p": 12, "As 4s": 10, "Se 4p": 1, "the rest": 77}, "shares_of_the_highest_filled_state_percent": {"As 4p": 93, "the rest": 7}, "shares_of_the_lowest_empty_state_percent": {"As 4s": 12, "As 4p": 4, "the rest": 83}}, "ground_state": {"method": "r²SCAN+rVV10", "program": "our DFT code", "energy_above_hull_meV_per_atom": 10, "magnetic_order": "none"}, "notes_on_the_results": {"notes": ["The highest energy at which Rb 4p holds most of the states is −11.58 eV, and the next band begins 3.05 eV above that.", "The rest of the states lies in shells that aren't named, such as most elements' outer s, or in no orbital, as between the atoms. At the conduction-band bottom it is so large that the named shells are a poor description. Most metals' empty p shells aren't projected on, so their neighbours' counts and shares take in part of that weight.", "The remaining notes are on the crystal's structure and ground state.", "At its size, the gap in r²SCAN+rVV10 is typically 20 to 40% too narrow, by our tests, and can be under half the real one."]}, "run_times": {"this_property": ["Our DFT code, r²SCAN+rVV10 single point with density of states (11 atoms, 6×6×6 k-mesh, 10×10×10 k-mesh for the density of states): 66 s on 16 vCPUs (Intel Xeon)."]}}